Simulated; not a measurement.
{"formula": "Co2Ir3Pt2", "space_group": "Cmmm", "property": "altermagnetism and spin splitting", "method": {"name": "r²SCAN", "program": "dft", "known_error": "Its classing of a given order agreed with a second analysis for all 137 antiferromagnets in our tests, so it is as sure as the calculated order and structure."}, "notes": ["These values belong to the calculated collinear order, which may well not be the real one, and another order would have others.", "The values leave out spin–orbit coupling.", "The remaining notes are on the crystal's structure and ground state.", "r²SCAN puts the magnetic metals Cr, Fe and Co too low in energy beside many of their compounds, so one that has been made can seem unstable, most of all where that element is among its competing phases.", "r²SCAN can give a metal moments that are too large, or that the real one lacks, and can choose the wrong order."], "caution": "The crystal's structure or ground state is in some doubt; see the notes after the results.", "values": {"is_altermagnet": false, "largest_spin_moment_within_a_sphere_μB": 2.13}, "structure": {"cell": {"a": 2.693, "b": 26.785, "c": 2.693}, "sites": [["Co", "4i", 0, 0.139, 0], ["Ir", "2a", 0, 0, 0], ["Ir", "4j", 0, 0.4284, 0.5], ["Pt", "4j", 0, 0.2942, 0.5]], "relaxed_in": "r²SCAN", "starting_structure": "a calculated one from the Alexandria database"}, "ground_state": {"method": "r²SCAN", "program": "dft", "energy_above_hull_meV_per_atom": 81, "magnetic_order": "antiferromagnetic", "kind_of_order_is_decided_in_this_method": false}, "notes_on_the_results": {"notes": ["In the calculated order, spins are parallel out to 6.02 Å, and opposed in all of the Co–Co pairs at 6.09 Å and in all at 6.66 Å. The real crystal's pattern can be another.", "It isn't an altermagnet, since a translation takes one spin's atoms to the other's, which makes the two spins' bands the same at every k-point. None of the orders that were searched is one.", "The remaining notes are on the crystal's structure and ground state.", "The magnetic order is undecided, since the lowest states are too close to rank with confidence."]}}